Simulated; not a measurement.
{"formula": "Y2PdGa6", "space_group": "P-3m1", "property": "relaxed structure and formation energy", "method": {"name": "r²SCAN", "program": "dft", "known_error": "On alloys and other crystals with few anions or none in our tests, it missed measured formation enthalpies by 0.05 eV per atom and volumes by 1.5% on average. Its competing phases and elements may have used any of our builds. Put on one zero, their energies agreed within 0.13 meV per atom in nine of ten, but about one magnetic run in fifty ended in another state."}, "notes": ["A learned potential took the relaxation's first steps, and DFT finished it. No distortion of lower symmetry was looked for, except any that an order of spins or orbitals brings, so the crystal may be unstable against one.", "The hull is built from a list of measured and predicted phases of these elements, in the same method. Most of those were relaxed by a learned potential and then loosely by DFT, which in a few left the potential's cell as it was.", "In our tests the cohesive energies of 22 transition metals missed by 0.4 eV per atom on average, and a compound carries its elements' errors in proportion.", "The states at the Fermi level are averaged over about 0.1 eV.", "The formation energy is relative to hcp Y (ferromagnetic in r²SCAN, unlike the real metal; the moments lower that metal by about 40 meV per Y atom), fcc Pd (ferromagnetic in r²SCAN, unlike the real metal; the moments lower that metal by about 10 meV per Pd atom) and α-Ga."], "structure": {"cell": {"a": 5.804, "c": 5.69}, "sites": [["Y", "2d", "1/3", "2/3", 0.1453], ["Pd", "1a", 0, 0, 0], ["Ga", "6i", 0.177, 0.823, 0.6752]], "relaxed_in": "r²SCAN", "before_relaxation": {"source": "a calculated one from the Alexandria database", "space_group": "P-3m1", "cell": {"a": 5.85, "c": 5.748}, "sites": [["Y", "2d", "1/3", "2/3", 0.1448], ["Pd", "1a", 0, 0, 0], ["Ga", "6i", 0.1771, 0.8229, 0.6767]]}}, "values": {"formation_energy_eV_per_atom": -0.643, "energy_above_hull_meV_per_atom": 43, "cohesive_energy_eV_per_atom": 3.91, "band_gap_eV": 0.0, "states_at_fermi_level_per_eV_per_atom": 0.38, "unenhanced_sommerfeld_coefficient_mJ_per_K2_per_mol_of_atoms": 0.89, "density_g_per_cm3": 7.03, "volume_Å3_per_atom": 18.45, "magnetic_order": "none", "dimensions_of_bonding": 3, "is_polar": false, "nearest_neighbours_Å": {"Pd–Ga": 2.57, "Y–Ga": 3.08}, "neighbours": {"Y": "12 Ga (6 at 3.08, 3 at 3.10 and 3 at 3.40 Å), 3 Pd at 3.45 Å and 3 Y at 3.74 Å", "Pd": "6 Ga at 2.57 Å and 6 Y at 3.45 Å [icosahedron]", "Ga": "1 Pd at 2.57 Å, 6 Ga (2 at 2.67, 2 at 2.72 and 2 at 3.08 Å) and 4 Y (2 at 3.08, 1 at 3.10 and 1 at 3.40 Å)"}, "lowest_mixture_of_other_formulas": [{"formula": "Y3Pd2Ga9", "space_group": "Immm", "share_of_atoms": 0.622, "formation_energy_eV_per_atom": -0.712, "structure_is_by_analogy": true}, {"formula": "Y4PdGa12", "space_group": "Im-3m", "share_of_atoms": 0.378, "formation_energy_eV_per_atom": -0.643, "structure_is_from": "the Materials Project"}], "energy_above_that_mixture_meV_per_atom": 43}, "notes_on_the_results": {"notes": ["Another structure of this formula, one built by analogy with a form of Sm₂PdGa₆, in space group Fm-3m, lies 20 meV per atom below the crystal. That structure has a formation energy of −0.662 eV per atom and 18.7 Å³ per atom, and is listed with 9 atoms in its primitive cell. On its own mesh of k-points, that structure's gap is zero in r²SCAN.", "No lower state came from starting with parallel spins."]}, "run_times": {"relaxation_and_ground_state": ["The learned potential PET-MAD, first guess at the structure, which DFT may not use (9 atoms): 12 s on 4 vCPUs (AMD EPYC).", "r²SCAN single point, 5 runs (9 atoms): from 8 s (180 k-points, light settings) to 29 s (675 k-points) on 4 vCPUs (Intel Xeon), summing to 78 s.", "r²SCAN relaxation (9 atoms, 336 k-points, 5 steps): 9 s on 16 vCPUs (Intel Xeon).", "r²SCAN single point with band energies (9 atoms, 336 k-points, bands at 162 k-points): 12 s on 16 vCPUs (Intel Xeon).", "Together these used 12 vCPU-minutes."]}}